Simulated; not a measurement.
{"series": "On YF₃(010), Al(CH₃)₂L hands one L to one Y atom, and leaves with one of the surface's halogen atoms", "what_changes": "the ligand L", "about": "These values are gathered from the members' own records, and the series may have further members that aren't given here. A pair of members is compared in the methods that have both. The methods disagree on it if two put it in opposite orders, each by more than any stated margin, and it's otherwise too close to tell if one is within that margin. Signs are counted likewise. A percentage is null where the mean size is within the margin. Agreement between methods doesn't show that they're right.", "quantities": [{"quantity": "the barrier from the lowest earlier minimum on the surface to the saddle, in eV", "methods_and_checks": ["A model of a step in thermal atomic layer etching. Materials and reagents are varied systematically, so this pair needn't be a known or workable etch. A star marks what is bound to the surface. Each gas is the one written molecule, though some would condense or form dimers, as those of Al and Ga do strongly. Plane-wave PAW DFT on slabs in the DFT code, with no zero-point terms. A learned potential proposed the structures, r²SCAN+rVV10 converged them, and any other method is a single point on those. This sort missed our check against the temperatures at which chlorosilanes begin to exchange Cl for F on fluoride powders, which tests only an order. Over 14 cases, the path's highest point over the free reagent in r²SCAN+rVV10 put 16 of 22 like pairs (73%) in the measured order, where the mark was 75% and chance gives 50%. No other reagent or sort of surface was tested. Si(CH₃)₄, which doesn't react, lay above SiCl₄ on 5 of the 5 fluorides that have both values, where the mark was 5 of 6. No single step's measured barrier was found. RPBE has no dispersion term, so can put a state that dispersion binds, as it does a large adsorbed molecule, far too high. The methods' agreement is therefore also counted without it. A search with twice the effort and another seed led DFT to a highest saddle or a product over 0.1 eV lower in 8 of 28 repeated cases (by up to 1.19 eV), and to another sort of outcome in 3. On bare oxides alone, it found a lower one in 4 of 7. "], "members": [{"member": "CH₃", "note": "F* + Al(CH₃)₃ → CH₃* + AlF(CH₃)₂. Al goes to a bridging F of the same Y atom. The Al–F bond is already made at the path's start, and its forming may have a barrier. In r²SCAN+rVV10 this path's own products lie 0.8 eV above the saddle. No path was converged up to one of its minima, so a higher saddle may lie there. Its own record lists a doubt. Its saddle is very loose, or another motion's.", "r²SCAN+rVV10": 1.21, "HSE06-D3(BJ)": 1.2, "rev-vdW-DF2": 1.06, "RPBE": 0.87, "ωB97M-V": 1.18}, {"member": "Cl", "note": "F* + AlCl(CH₃)₂ → Cl* + AlF(CH₃)₂. Al goes to a bridging F of the same Y atom. The Al–F bond is already made at the path's start, and its forming may have a barrier. In r²SCAN+rVV10 this path's own products lie 1.2 eV above the saddle.", "r²SCAN+rVV10": 0.33, "HSE06-D3(BJ)": 0.37, "rev-vdW-DF2": 0.33, "RPBE": 0.48, "ωB97M-V": 0.28}], "agreement": {"margin": 0.03, "all methods but RPBE": {"on_each_member's_sign": {"agree": 2, "disagree": 0}, "on_each_pair's_order": {"agree": 1, "disagree": 0}}, "all methods": {"on_each_member's_sign": {"agree": 2, "disagree": 0}, "on_each_pair's_order": {"agree": 1, "disagree": 0}}, "HSE06-D3(BJ) against r²SCAN+rVV10": {"on_each_member's_sign": {"agree": 2, "disagree": 0}, "on_each_pair's_order": {"agree": 1, "disagree": 0}, "mean_difference": 0.015, "mean_absolute_difference_as_percent_of_the_mean_size": 3.2, "mean_absolute_difference_in_changes_between_members_as_percent_of_their_mean_size": 5.7}, "rev-vdW-DF2 against r²SCAN+rVV10": {"on_each_member's_sign": {"agree": 2, "disagree": 0}, "on_each_pair's_order": {"agree": 1, "disagree": 0}, "mean_difference": -0.075, "mean_absolute_difference_as_percent_of_the_mean_size": 9.7, "mean_absolute_difference_in_changes_between_members_as_percent_of_their_mean_size": 17.0}, "ωB97M-V against r²SCAN+rVV10": {"on_each_member's_sign": {"agree": 2, "disagree": 0}, "on_each_pair's_order": {"agree": 1, "disagree": 0}, "mean_difference": -0.04, "mean_absolute_difference_as_percent_of_the_mean_size": 5.2, "mean_absolute_difference_in_changes_between_members_as_percent_of_their_mean_size": 2.3}, "RPBE against r²SCAN+rVV10": {"on_each_member's_sign": {"agree": 2, "disagree": 0}, "on_each_pair's_order": {"agree": 1, "disagree": 0}, "mean_difference": -0.095, "mean_absolute_difference_as_percent_of_the_mean_size": 31.8, "mean_absolute_difference_in_changes_between_members_as_percent_of_their_mean_size": 55.7}}}, {"quantity": "the largest rise on the whole way from the reactants to the products, any desorption included, in eV", "methods_and_checks": ["A model of a step in thermal atomic layer etching. Materials and reagents are varied systematically, so this pair needn't be a known or workable etch. A star marks what is bound to the surface. Each gas is the one written molecule, though some would condense or form dimers, as those of Al and Ga do strongly. Plane-wave PAW DFT on slabs in the DFT code, with no zero-point terms. A learned potential proposed the structures, r²SCAN+rVV10 converged them, and any other method is a single point on those. This sort missed our check against the temperatures at which chlorosilanes begin to exchange Cl for F on fluoride powders, which tests only an order. Over 14 cases, the path's highest point over the free reagent in r²SCAN+rVV10 put 16 of 22 like pairs (73%) in the measured order, where the mark was 75% and chance gives 50%. No other reagent or sort of surface was tested. Si(CH₃)₄, which doesn't react, lay above SiCl₄ on 5 of the 5 fluorides that have both values, where the mark was 5 of 6. No single step's measured barrier was found. RPBE has no dispersion term, so can put a state that dispersion binds, as it does a large adsorbed molecule, far too high. The methods' agreement is therefore also counted without it. A search with twice the effort and another seed led DFT to a highest saddle or a product over 0.1 eV lower in 8 of 28 repeated cases (by up to 1.19 eV), and to another sort of outcome in 3. On bare oxides alone, it found a lower one in 4 of 7. "], "members": [{"member": "CH₃", "note": "F* + Al(CH₃)₃ → CH₃* + AlF(CH₃)₂. Al goes to a bridging F of the same Y atom. The Al–F bond is already made at the path's start, and its forming may have a barrier. In r²SCAN+rVV10 this path's own products lie 0.8 eV above the saddle. No path was converged up to one of its minima, so a higher saddle may lie there. Its own record lists a doubt.", "r²SCAN+rVV10": 2.04, "HSE06-D3(BJ)": 1.99, "rev-vdW-DF2": 1.7, "RPBE": 0.93, "ωB97M-V": 2.0}, {"member": "Cl", "note": "F* + AlCl(CH₃)₂ → Cl* + AlF(CH₃)₂. Al goes to a bridging F of the same Y atom. The Al–F bond is already made at the path's start, and its forming may have a barrier. In r²SCAN+rVV10 this path's own products lie 1.2 eV above the saddle.", "r²SCAN+rVV10": 1.99, "HSE06-D3(BJ)": 1.88, "rev-vdW-DF2": 1.62, "RPBE": 0.61, "ωB97M-V": 1.93}], "agreement": {"margin": 0.03, "all methods but RPBE": {"on_each_member's_sign": {"agree": 2, "disagree": 0}, "on_each_pair's_order": {"agree": 1, "disagree": 0}}, "all methods": {"on_each_member's_sign": {"agree": 2, "disagree": 0}, "on_each_pair's_order": {"agree": 1, "disagree": 0}}, "HSE06-D3(BJ) against r²SCAN+rVV10": {"on_each_member's_sign": {"agree": 2, "disagree": 0}, "on_each_pair's_order": {"agree": 1, "disagree": 0}, "mean_difference": -0.08, "mean_absolute_difference_as_percent_of_the_mean_size": 4.0, "mean_absolute_difference_in_changes_between_members_as_percent_of_their_mean_size": 120.0}, "rev-vdW-DF2 against r²SCAN+rVV10": {"on_each_member's_sign": {"agree": 2, "disagree": 0}, "on_each_pair's_order": {"agree": 1, "disagree": 0}, "mean_difference": -0.355, "mean_absolute_difference_as_percent_of_the_mean_size": 17.6, "mean_absolute_difference_in_changes_between_members_as_percent_of_their_mean_size": 60.0}, "ωB97M-V against r²SCAN+rVV10": {"on_each_member's_sign": {"agree": 2, "disagree": 0}, "on_each_pair's_order": {"agree": 1, "disagree": 0}, "mean_difference": -0.05, "mean_absolute_difference_as_percent_of_the_mean_size": 2.5, "mean_absolute_difference_in_changes_between_members_as_percent_of_their_mean_size": 40.0}, "RPBE against r²SCAN+rVV10": {"on_each_member's_sign": {"agree": 2, "disagree": 0}, "on_each_pair's_order": {"agree": 1, "disagree": 0}, "mean_difference": -1.24, "mean_absolute_difference_as_percent_of_the_mean_size": 61.8, "mean_absolute_difference_in_changes_between_members_as_percent_of_their_mean_size": 540.0}}}, {"quantity": "the saddle's energy from the gas, in eV", "methods_and_checks": ["A model of a step in thermal atomic layer etching. Materials and reagents are varied systematically, so this pair needn't be a known or workable etch. A star marks what is bound to the surface. Each gas is the one written molecule, though some would condense or form dimers, as those of Al and Ga do strongly. Plane-wave PAW DFT on slabs in the DFT code, with no zero-point terms. A learned potential proposed the structures, r²SCAN+rVV10 converged them, and any other method is a single point on those. This sort missed our check against the temperatures at which chlorosilanes begin to exchange Cl for F on fluoride powders, which tests only an order. Over 14 cases, the path's highest point over the free reagent in r²SCAN+rVV10 put 16 of 22 like pairs (73%) in the measured order, where the mark was 75% and chance gives 50%. No other reagent or sort of surface was tested. Si(CH₃)₄, which doesn't react, lay above SiCl₄ on 5 of the 5 fluorides that have both values, where the mark was 5 of 6. No single step's measured barrier was found. RPBE has no dispersion term, so can put a state that dispersion binds, as it does a large adsorbed molecule, far too high. The methods' agreement is therefore also counted without it. A search with twice the effort and another seed led DFT to a highest saddle or a product over 0.1 eV lower in 8 of 28 repeated cases (by up to 1.19 eV), and to another sort of outcome in 3. On bare oxides alone, it found a lower one in 4 of 7. "], "members": [{"member": "CH₃", "note": "F* + Al(CH₃)₃ → CH₃* + AlF(CH₃)₂. Al goes to a bridging F of the same Y atom. The Al–F bond is already made at the path's start, and its forming may have a barrier. In r²SCAN+rVV10 this path's own products lie 0.8 eV above the saddle. No path was converged up to one of its minima, so a higher saddle may lie there. Its own record lists a doubt. Its saddle is very loose, or another motion's.", "r²SCAN+rVV10": -0.04, "HSE06-D3(BJ)": -0.03, "rev-vdW-DF2": 0.12, "RPBE": 0.93, "ωB97M-V": -0.02}, {"member": "Cl", "note": "F* + AlCl(CH₃)₂ → Cl* + AlF(CH₃)₂. Al goes to a bridging F of the same Y atom. The Al–F bond is already made at the path's start, and its forming may have a barrier. In r²SCAN+rVV10 this path's own products lie 1.2 eV above the saddle.", "r²SCAN+rVV10": -1.28, "HSE06-D3(BJ)": -1.22, "rev-vdW-DF2": -0.96, "RPBE": 0.18, "ωB97M-V": -1.28}], "agreement": {"margin": 0.03, "all methods but RPBE": {"on_each_member's_sign": {"agree": 1, "disagree": 1}, "on_each_pair's_order": {"agree": 1, "disagree": 0}}, "all methods": {"on_each_member's_sign": {"agree": 0, "disagree": 2}, "on_each_pair's_order": {"agree": 1, "disagree": 0}}, "HSE06-D3(BJ) against r²SCAN+rVV10": {"on_each_member's_sign": {"agree": 1, "disagree": 0, "too_close_to_tell": 1}, "on_each_pair's_order": {"agree": 1, "disagree": 0}, "mean_difference": 0.035, "mean_absolute_difference_as_percent_of_the_mean_size": 5.3, "mean_absolute_difference_in_changes_between_members_as_percent_of_their_mean_size": 4.0}, "rev-vdW-DF2 against r²SCAN+rVV10": {"on_each_member's_sign": {"agree": 1, "disagree": 1}, "on_each_pair's_order": {"agree": 1, "disagree": 0}, "mean_difference": 0.24, "mean_absolute_difference_as_percent_of_the_mean_size": 36.4, "mean_absolute_difference_in_changes_between_members_as_percent_of_their_mean_size": 12.9}, "ωB97M-V against r²SCAN+rVV10": {"on_each_member's_sign": {"agree": 1, "disagree": 0, "too_close_to_tell": 1}, "on_each_pair's_order": {"agree": 1, "disagree": 0}, "mean_difference": 0.01, "mean_absolute_difference_as_percent_of_the_mean_size": 1.5, "mean_absolute_difference_in_changes_between_members_as_percent_of_their_mean_size": 1.6}, "RPBE against r²SCAN+rVV10": {"on_each_member's_sign": {"agree": 0, "disagree": 2}, "on_each_pair's_order": {"agree": 1, "disagree": 0}, "mean_difference": 1.22, "mean_absolute_difference_as_percent_of_the_mean_size": 184.1, "mean_absolute_difference_in_changes_between_members_as_percent_of_their_mean_size": 39.5}}}, {"quantity": "the adsorption energy, in eV", "methods_and_checks": ["A model of a step in thermal atomic layer etching. Materials and reagents are varied systematically, so this pair needn't be a known or workable etch. A star marks what is bound to the surface. Each gas is the one written molecule, though some would condense or form dimers, as those of Al and Ga do strongly. Plane-wave PAW DFT on slabs in the DFT code, with no zero-point terms. A learned potential proposed the structures, r²SCAN+rVV10 converged them, and any other method is a single point on those. This sort missed our check against the temperatures at which chlorosilanes begin to exchange Cl for F on fluoride powders, which tests only an order. Over 14 cases, the path's highest point over the free reagent in r²SCAN+rVV10 put 16 of 22 like pairs (73%) in the measured order, where the mark was 75% and chance gives 50%. No other reagent or sort of surface was tested. Si(CH₃)₄, which doesn't react, lay above SiCl₄ on 5 of the 5 fluorides that have both values, where the mark was 5 of 6. No single step's measured barrier was found. RPBE has no dispersion term, so can put a state that dispersion binds, as it does a large adsorbed molecule, far too high. The methods' agreement is therefore also counted without it. A search with twice the effort and another seed led DFT to a highest saddle or a product over 0.1 eV lower in 8 of 28 repeated cases (by up to 1.19 eV), and to another sort of outcome in 3. On bare oxides alone, it found a lower one in 4 of 7. "], "members": [{"member": "CH₃", "note": "F* + Al(CH₃)₃ → CH₃* + AlF(CH₃)₂. The gas is bound as an adduct, by its Al to the surface's F. Its own record lists a doubt.", "r²SCAN+rVV10": -1.24, "HSE06-D3(BJ)": -1.23, "rev-vdW-DF2": -0.93, "RPBE": 0.07, "ωB97M-V": -1.2}, {"member": "Cl", "note": "F* + AlCl(CH₃)₂ → Cl* + AlF(CH₃)₂. The gas is bound as an adduct, by its Al to the surface's F.", "r²SCAN+rVV10": -1.6, "HSE06-D3(BJ)": -1.58, "rev-vdW-DF2": -1.3, "RPBE": -0.3, "ωB97M-V": -1.56}], "agreement": {"margin": 0.03, "all methods but RPBE": {"on_each_member's_sign": {"agree": 2, "disagree": 0}, "on_each_pair's_order": {"agree": 1, "disagree": 0}}, "all methods": {"on_each_member's_sign": {"agree": 1, "disagree": 1}, "on_each_pair's_order": {"agree": 1, "disagree": 0}}, "HSE06-D3(BJ) against r²SCAN+rVV10": {"on_each_member's_sign": {"agree": 2, "disagree": 0}, "on_each_pair's_order": {"agree": 1, "disagree": 0}, "mean_difference": 0.015, "mean_absolute_difference_as_percent_of_the_mean_size": 1.1, "mean_absolute_difference_in_changes_between_members_as_percent_of_their_mean_size": 2.8}, "rev-vdW-DF2 against r²SCAN+rVV10": {"on_each_member's_sign": {"agree": 2, "disagree": 0}, "on_each_pair's_order": {"agree": 1, "disagree": 0}, "mean_difference": 0.305, "mean_absolute_difference_as_percent_of_the_mean_size": 21.5, "mean_absolute_difference_in_changes_between_members_as_percent_of_their_mean_size": 2.8}, "ωB97M-V against r²SCAN+rVV10": {"on_each_member's_sign": {"agree": 2, "disagree": 0}, "on_each_pair's_order": {"agree": 1, "disagree": 0}, "mean_difference": 0.04, "mean_absolute_difference_as_percent_of_the_mean_size": 2.8, "mean_absolute_difference_in_changes_between_members_as_percent_of_their_mean_size": 0.0}, "RPBE against r²SCAN+rVV10": {"on_each_member's_sign": {"agree": 1, "disagree": 1}, "on_each_pair's_order": {"agree": 1, "disagree": 0}, "mean_difference": 1.31, "mean_absolute_difference_as_percent_of_the_mean_size": 91.9, "mean_absolute_difference_in_changes_between_members_as_percent_of_their_mean_size": 2.8}}}, {"quantity": "the reaction energy, in eV", "methods_and_checks": ["A model of a step in thermal atomic layer etching. Materials and reagents are varied systematically, so this pair needn't be a known or workable etch. A star marks what is bound to the surface. Each gas is the one written molecule, though some would condense or form dimers, as those of Al and Ga do strongly. Plane-wave PAW DFT on slabs in the DFT code, with no zero-point terms. A learned potential proposed the structures, r²SCAN+rVV10 converged them, and any other method is a single point on those. This sort missed our check against the temperatures at which chlorosilanes begin to exchange Cl for F on fluoride powders, which tests only an order. Over 14 cases, the path's highest point over the free reagent in r²SCAN+rVV10 put 16 of 22 like pairs (73%) in the measured order, where the mark was 75% and chance gives 50%. No other reagent or sort of surface was tested. Si(CH₃)₄, which doesn't react, lay above SiCl₄ on 5 of the 5 fluorides that have both values, where the mark was 5 of 6. No single step's measured barrier was found. RPBE has no dispersion term, so can put a state that dispersion binds, as it does a large adsorbed molecule, far too high. The methods' agreement is therefore also counted without it. A search with twice the effort and another seed led DFT to a highest saddle or a product over 0.1 eV lower in 8 of 28 repeated cases (by up to 1.19 eV), and to another sort of outcome in 3. On bare oxides alone, it found a lower one in 4 of 7. "], "members": [{"member": "CH₃", "note": "F* + Al(CH₃)₃ → CH₃* + AlF(CH₃)₂. Its own record lists a doubt.", "r²SCAN+rVV10": 0.8, "HSE06-D3(BJ)": 0.77, "rev-vdW-DF2": 0.77, "RPBE": 0.9, "ωB97M-V": 0.8}, {"member": "Cl", "note": "F* + AlCl(CH₃)₂ → Cl* + AlF(CH₃)₂.", "r²SCAN+rVV10": -0.1, "HSE06-D3(BJ)": -0.14, "rev-vdW-DF2": -0.08, "RPBE": 0.1, "ωB97M-V": -0.13}], "agreement": {"margin": 0.03, "all methods but RPBE": {"on_each_member's_sign": {"agree": 2, "disagree": 0}, "on_each_pair's_order": {"agree": 1, "disagree": 0}}, "all methods": {"on_each_member's_sign": {"agree": 1, "disagree": 1}, "on_each_pair's_order": {"agree": 1, "disagree": 0}}, "HSE06-D3(BJ) against r²SCAN+rVV10": {"on_each_member's_sign": {"agree": 2, "disagree": 0}, "on_each_pair's_order": {"agree": 1, "disagree": 0}, "mean_difference": -0.035, "mean_absolute_difference_as_percent_of_the_mean_size": 7.8, "mean_absolute_difference_in_changes_between_members_as_percent_of_their_mean_size": 1.1}, "rev-vdW-DF2 against r²SCAN+rVV10": {"on_each_member's_sign": {"agree": 2, "disagree": 0}, "on_each_pair's_order": {"agree": 1, "disagree": 0}, "mean_difference": -0.005, "mean_absolute_difference_as_percent_of_the_mean_size": 5.6, "mean_absolute_difference_in_changes_between_members_as_percent_of_their_mean_size": 5.6}, "ωB97M-V against r²SCAN+rVV10": {"on_each_member's_sign": {"agree": 2, "disagree": 0}, "on_each_pair's_order": {"agree": 1, "disagree": 0}, "mean_difference": -0.015, "mean_absolute_difference_as_percent_of_the_mean_size": 3.3, "mean_absolute_difference_in_changes_between_members_as_percent_of_their_mean_size": 3.3}, "RPBE against r²SCAN+rVV10": {"on_each_member's_sign": {"agree": 1, "disagree": 1}, "on_each_pair's_order": {"agree": 1, "disagree": 0}, "mean_difference": 0.15, "mean_absolute_difference_as_percent_of_the_mean_size": 33.3, "mean_absolute_difference_in_changes_between_members_as_percent_of_their_mean_size": 11.1}}}]}